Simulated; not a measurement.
{"material": "amorphous As₁₈Ge₁₅Se₆₇", "family": "infrared chalcogenide glasses", "design": {"base": "Se", "second": "Ge", "second_percent": 15, "third": "As", "third_percent": 18, "fourth": null, "fourth_percent": 0}, "nominal_atomic_percent": {"As": 18.0, "Ge": 15.0, "Se": 67.0}, "method": "A learned potential (a NEP) cooled 6 melts of about 100 atoms (starting temperature 1200 K) at 0.7 K/ps, under 0.3 GPa, and another, PET-MAD, annealed them. r²SCAN+rVV10 then relaxed each glass's atoms and volume at 0 K. The melts were cooled under a load, which was chosen to bring six trial glasses near their measured densities. So fast a quench leaves more disorder than a real glass has, and the composition may really crystallise or unmix. VASP then calculated the cells in r²SCAN+rVV10 at one k-point, without spin. A cell counts as relaxed if no force is over 0.15 eV/Å. A learned potential proposes how the ions follow a strain or a field, and directions in which it slides are pinned. That can leave one cell's modulus a fifth too high. The moduli are Voigt's averages, an upper bound. Neighbours are counted within 0.4 Å of the sum of their covalent radii but not across four-membered rings, and their means are over the atoms. The mean bond length averages each kind of bond's median. The formation energy is from the elements' crystals and molecules, whose runs had their own cutoff and k-meshes, with no correction. The electrons' responses are plain r²SCAN's. The spectrum is of independent electrons on a finer mesh, with the empty bands raised by HSE06's shift. Tauc's line is fitted where α is 100,000 to 400,000 per cm. The index is at 1550 nm, from that spectrum alone. The index leaves out the defects' absorption, below the Tauc gap or under 0.25 eV in r²SCAN. A nearly gapless cell's index can be a fifth from the others'.", "check_against_measurements": {"summary": "Against measurements on chalcogenide films and glasses, this method's mean error, and its root-mean-square error in a change, were: density 3% low and 4% (32 cases, and 1 with no value); Young's modulus 14% low and 20% (32 cases); index 7% high and 11% (18 cases); dielectric constant κ 4% high and 24% (8 cases, and 2 with no value); Tauc gap 22% low and 29% (27 cases). Over amorphous materials of all sorts, they were 1% high and 2% for 50 bond lengths, and 1% high and 13% for 53 coordination numbers. Between like materials the Tauc gap did no better than predicting no change. There were too few cases to judge dielectric constant κ. No formation energy or thermal conductivity was compared.", "properties": {"density": {"bar": "met", "least_change_taken_as_resolved": "10%"}, "Young's modulus": {"bar": "missed, with an error in a change of 20%, against a bar of 13% and 44% for predicting no change", "least_change_taken_as_resolved": "22%"}, "refractive index": {"bar": "missed, with an error in a change of 11%, against a bar of 3.5% and 22% for predicting no change", "least_change_taken_as_resolved": "13%"}, "mean bond length": {"bar": "missed, with an error in a change of 2.7% among films, against a bar of 2% and 22% for predicting no change", "least_change_taken_as_resolved": "4%"}, "mean coordination number": {"bar": "missed, with an error in a change of 13% (15% among films), against a bar of 10% and 69% for predicting no change", "least_change_taken_as_resolved": "17%"}}, "failed": {"Tauc gap, between like materials": "an error in a change of 29%, against a bar of 9% and 24% for predicting no change"}}, "remarks": ["Tauc's line is fitted to the cells' mean r²SCAN spectrum of independent electrons, raised by that much, where α is 100,000 to 400,000 cm⁻¹."], "density_g_per_cm3": {"mean": 4.287, "standard_error": 0.008, "cells": 6}, "youngs_modulus_gpa": {"mean": 14.224, "standard_error": 0.56, "cells": 6}, "refractive_index": {"mean": 2.585, "standard_error": 0.016, "cells": 4}, "static_dielectric_constant": {"mean": 8.762, "standard_error": 0.271, "cells": 4}, "tauc_gap_ev": {"mean": 1.769, "standard_error": 0.04, "cells": 4}, "mean_coordination": {"mean": 2.487, "standard_error": 0.004, "cells": 6}, "mean_bond_length_angstrom": {"mean": 2.398, "standard_error": 0.001, "cells": 6}, "formation_energy_ev_per_atom": {"mean": -0.112, "standard_error": 0.002, "cells": 6}, "reuss_lower_bound_on_youngs_modulus_gpa": 12.875, "neighbours": {"As": {"As": {"number": 0.13, "median_distance_angstrom": 2.533}, "Se": {"number": 2.88, "median_distance_angstrom": 2.428}}, "Ge": {"Se": {"number": 4.0, "median_distance_angstrom": 2.379}}, "Se": {"As": {"number": 0.774, "median_distance_angstrom": 2.428}, "Ge": {"number": 0.896, "median_distance_angstrom": 2.379}, "Se": {"number": 0.333, "median_distance_angstrom": 2.348}}}, "spectrum": {"note": "Near and below the gap it includes the defect states that so fast a quench leaves.", "photon_energy_ev": [0.8, 1.3, 1.8, 2.3, 2.8, 3.3, 3.8, 4.3, 4.8], "epsilon_2": [0.0, 0.011, 0.17, 1.397, 3.923, 6.266, 7.125, 7.836, 8.003]}, "notes_on_the_results": {"remarks": ["HSE06's highest filled and lowest empty levels at Γ, which may be a defect's, lie 1.98, 2.03, 1.88, 1.13 eV apart in the cells. It puts the six levels on each side of the gap 0.57 eV further apart, on average, than r²SCAN does.", "The cells' own indices are 2.548, 2.575, 2.595, 2.622, and those cells' mean density is 4.297 g/cm³."]}, "run_times": ["melt and quench on a learned NEP in LAMMPS, and an anneal on PET-MAD-S 1.6, 6 runs (100 atoms): 683 to 737 s each on 4 vCPUs (Intel Xeon).", "r²SCAN+rVV10 relaxation in VASP, 6 runs (100 atoms): 588 to 6,858 s each on 16 vCPUs (AMD EPYC, Intel Xeon).", "r²SCAN response to a field in VASP, 4 runs (100 atoms): 1,568 to 2,649 s each on 16 vCPUs (AMD EPYC, Intel Xeon).", "r²SCAN+rVV10 force constants in VASP, 4 runs (100 atoms): 384 to 619 s each on 16 vCPUs (AMD EPYC, Intel Xeon).", "r²SCAN+rVV10 elastic constants in VASP, 6 runs (100 atoms): 586 to 1,358 s each on 16 vCPUs (AMD EPYC, Intel Xeon).", "HSE06 levels in VASP, 4 runs (100 atoms): 154 to 309 s each on 16 vCPUs (AMD EPYC, Intel Xeon).", "r²SCAN optical spectrum in VASP, 4 runs (100 atoms): 671 to 814 s each on 16 vCPUs (AMD EPYC)."]}